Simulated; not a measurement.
{"formula": "Ba4Al5", "space_group": "P6_3/mmc", "property": "surface energy and work function", "of": {"face": "(0 0 0 1)", "termination": "Ba, with Al at 1.18 Å beneath it as cut"}, "method": {"name": "r²SCAN on a slab", "program": "dft", "known_error": "In our r²SCAN tests, work functions were 0.2 eV too low on average and up to 0.7 (37 faces of 16 crystals), and five elements' mean surface energies within 21% of measurement; compounds' are untested."}, "notes": ["The surface stress is rough: in our test on one face of a metal, it went from 0.8 to 1.9 N/m with the mesh and the thickness.", "The cut breaks 9.3 Ba–Ba (4.36 Å) and 6.2 Ba–Al (3.75 Å) bonds per nm², for the two new faces together.", "The slab is bare and stoichiometric. A learned potential (PET-OMat) chose its cut and starting positions, from which r²SCAN relaxed it. A reconstruction may have been missed, and no other thickness was tried."], "caution": "Some of these results are doubtful; see the notes after them.", "values": {"surface_energy_J_per_m2": 0.39, "work_function_eV": 2.11, "tensile_surface_stress_averaged_over_directions_N_per_m": 0.4, "outer_atoms_move_out_from_slab_middle_A": {"Ba": -0.11}}, "structure": {"cell": {"a": 6.097, "c": 17.937}, "sites": [["Ba", "4e", 0, 0, 0.1432], ["Ba", "4f", "1/3", "2/3", 0.0719], ["Al", "4f", "1/3", "2/3", 0.6374], ["Al", "6h", 0.4918, 0.9836, 0.25]], "relaxed_in": "r²SCAN", "starting_structure": "a calculated one from the Materials Project", "slab": {"atoms": 18, "thickness_A": 17.9, "surface_cell": {"a": 6.1, "b": 6.1, "gamma": 120.0}}}, "ground_state": {"method": "r²SCAN", "program": "dft", "energy_above_hull_meV_per_atom": 0, "magnetic_order": "ferromagnetic", "kind_of_order_is_decided_in_this_method": false}, "notes_on_the_results": {"notes": ["The slab loses the crystal's weak moments, of up to 0.06 μB, so its energy is counted from the crystal without them. A run can lose moments even where they would lower its energy, so a slab with moments may be lower.", "The atoms of so soft a crystal can stay where the learned potential left them, with forces under the limit, so the outer atoms' moves are unsure.", "The remaining notes are on the crystal's structure and ground state.", "The magnetic order is undecided, since a rougher run with opposed spins, which are slight within the atomic spheres, ended near or below parallel spins and wasn't followed up. DFT often gives a metal weak moments that the real one lacks, so this one's may not be real."]}, "run_times": {"this_property": ["The learned potential PET-OMat, first guess at the structure, which DFT may not use (18 atoms): 9 s on 4 vCPUs (AMD EPYC).", "The learned potential PET-OMat, screening and relaxations of candidate slabs, 4 runs: from 58 s (at most 96 atoms, 1 face) to 4.4 min (at most 96 atoms, 13 faces) on 16 vCPUs (Intel Xeon), summing to 8.3 min.", "r²SCAN relaxation in a fixed cell, 5 runs (spin-polarised, cell with vacuum): from 49 s (18 atoms, 36 k-points, 9 steps) to 7.2 min (54 atoms, 12 k-points, 5 steps) on 16 vCPUs (AMD EPYC), summing to 20 min.", "r²SCAN single point, 8 runs: from 11 s (18 atoms, 324 k-points) to 11 min (54 atoms, 27 k-points, spin-polarised, cell with vacuum) on 16 vCPUs (AMD EPYC), summing to 23 min.", "Together these used 14 vCPU-hours.", "These runs were for 4 cuts of its faces together."]}}